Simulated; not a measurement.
{"formula": "Bi4Se3S3", "space_group": "Pmc2_1", "property": "Seebeck coefficient against doping and temperature", "of": {"carriers": "holes"}, "method": {"name": "Boltzmann equation at a constant relaxation time, on r²SCAN's bands with spin–orbit coupling and without rVV10", "program": "The DFT code and BoltzTraP2 26.3.1", "known_error": "In our tests on 18 doped crystals with gaps under 1 eV in r²SCAN, it missed 76 measured coefficients by 24 μV/K in the median, and nine in ten by under 100. Our checks add no k-points between the lines that a note describes, so a value can occasionally be off by several times what they show, above all where many bands cross near an edge, as in a supercell."}, "notes": ["Each mass is that of one parabolic band with as many holes and the same conductivity or Seebeck coefficient. Those are of the holes alone, and count the undoped crystal's own among them.", "The values without an axis are for grains of all orientations side by side.", "While one sign of carrier conducts, the coefficient depends on how the relaxation time changes with energy, and not on its length. The second set of values has scattering in proportion to the density of states, which in doped crystals missed measurements by more, nearly always falling short, and sometimes had the wrong sign.", "Doping only moves the Fermi level in the static crystal's bands, which is crude at 10²¹ per cm³. Phonon drag and polarons are left out, and whether the crystal can be so doped or so heated isn't calculated.", "The remaining notes are on the crystal's structure and ground state.", "Without spin–orbit coupling, the gap in r²SCAN+rVV10 of a compound of Pb, Bi or Po can be far wider than the real one, as it is in PbTe and Bi₂Te₃.", "With spin–orbit coupling a gap in r²SCAN+rVV10 is usually too narrow, so it needn't be nearer the real one than the gap without."], "caution": "Some of these results are doubtful; see the notes after them.", "values": {"net_doping_per_cm3": [1e+18, 1e+19, 1e+20, 1e+21], "seebeck_coefficient_microvolt_per_K": {"300 K": [517, 322, 147, 51], "600 K": [630, 435, 246, 110], "900 K": [104, 492, 320, 159]}, "seebeck_coefficient_with_scattering_by_density_of_states_microvolt_per_K": {"300 K": [438, 245, 84, -9], "600 K": [545, 350, 162, 18], "900 K": [-123, 382, 224, 58]}, "seebeck_coefficient_by_axis_microvolt_per_K": {"a": {"300 K": [531, 336, 160, 51], "600 K": [642, 446, 256, 113], "900 K": [99, 501, 328, 163]}, "b": {"300 K": [498, 302, 126, 56], "600 K": [616, 420, 234, 118], "900 K": [225, 495, 318, 166]}, "c": {"300 K": [538, 343, 162, 46], "600 K": [632, 438, 245, 88], "900 K": [null, 467, 304, 132]}}, "conductivity_over_relaxation_time_1e18_per_ohm_m_s": {"300 K": [0.028, 0.28, 2.4, 12], "600 K": [0.018, 0.18, 1.7, 11], "900 K": [0.033, 0.13, 1.2, 9.6]}, "conductivity_over_relaxation_time_by_axis_1e18_per_ohm_m_s": {"a": {"300 K": [0.032, 0.32, 2.9, 17], "600 K": [0.023, 0.23, 2.2, 15], "900 K": [0.044, 0.18, 1.7, 13]}, "b": {"300 K": [0.038, 0.37, 2.8, 12], "600 K": [0.021, 0.21, 1.9, 11], "900 K": [0.032, 0.15, 1.4, 10]}, "c": {"300 K": [0.015, 0.15, 1.4, 7.5], "600 K": [0.011, 0.11, 0.99, 6.3], "900 K": [0.024, 0.075, 0.7, 5.1]}}, "undoped_seebeck_coefficient_microvolt_per_K": {"600 K": -266, "900 K": -218}, "undoped_seebeck_coefficient_with_scattering_by_density_of_states_microvolt_per_K": {"600 K": -418, "900 K": -358}, "undoped_seebeck_coefficient_by_axis_microvolt_per_K": {"a": {"600 K": -246, "900 K": -232}, "b": {"600 K": -93, "900 K": -97}, "c": {"600 K": -471, "900 K": -324}}, "undoped_conductivity_over_relaxation_time_1e18_per_ohm_m_s": {"600 K": 0.0012, "900 K": 0.035}, "undoped_conductivity_over_relaxation_time_by_axis_1e18_per_ohm_m_s": {"a": {"600 K": 0.0015, "900 K": 0.047}, "b": {"600 K": 0.0011, "900 K": 0.03}, "c": {"600 K": 0.0011, "900 K": 0.029}}, "undoped_carriers_of_each_sign_per_cm3": {"600 K": 2.2e+16, "900 K": 8.4e+17}, "fermi_level_below_the_valence_band_top_eV": {"300 K": [-0.09, -0.03, 0.05, 0.19], "600 K": [-0.25, -0.13, -0.01, 0.16], "900 K": [-0.42, -0.27, -0.09, 0.12]}, "conductivity_mass_in_electron_masses": {"300 K": [0.99, 1.0, 1.2, 2.3], "600 K": [1.5, 1.5, 1.7, 2.6], "900 K": [2.2, 2.2, 2.3, 2.9]}, "seebeck_mass_in_electron_masses": {"300 K": [1.2, 1.2, 1.3, 1.7], "600 K": [1.5, 1.5, 1.5, 2.0], "900 K": [1.8, 1.8, 1.9, 2.2]}, "highest_power_factor_over_relaxation_time_1e10_W_per_m_K2_s": {"300 K": 5.1, "600 K": 13, "900 K": 24}, "doping_at_that_power_factor_per_cm3": {"300 K": 9e+19, "600 K": 1e+21, "900 K": 1e+21}, "seebeck_coefficient_at_that_power_factor_microvolt_per_K": {"300 K": 155, "600 K": 110, "900 K": 159}, "gap_of_these_bands_eV": 0.88}, "structure": {"cell": {"a": 4.062, "b": 11.312, "c": 11.572}, "sites": [["Bi", "2a", 0, 0.0877, 0], ["Bi", "2a", 0, 0.2911, 0.3265], ["Bi", "2b", 0.5, 0.2114, 0.6505], ["Bi", "2b", 0.5, 0.4215, 0.9702], ["Se", "2a", 0, 0.0469, 0.7099], ["Se", "2a", 0, 0.3846, 0.5433], ["Se", "2b", 0.5, 0.1177, 0.4337], ["S", "2a", 0, 0.3075, 0.8651], ["S", "2b", 0.5, 0.1991, 0.1063], ["S", "2b", 0.5, 0.4456, 0.2738]], "relaxed_in": "r²SCAN+rVV10", "starting_structure": "a calculated one from the Materials Project"}, "ground_state": {"method": "r²SCAN+rVV10", "program": "dft", "energy_above_hull_meV_per_atom": 11, "magnetic_order": "none"}, "notes_on_the_results": {"notes": ["The undoped crystal's own electrons and holes change the coefficient by 10 μV/K or more up to 10¹⁹ per cm³ at 900 K, and the second set's often at heavier doping and lower temperature too. Those values hang on the gap, and on giving electrons and holes the same relaxation time. r²SCAN usually makes a gap too narrow. HSE06 gives these bands a gap of 1.11 eV.", "The bands have a gap of 0.88 eV, against a gap of 1.41 eV without spin–orbit coupling.", "Within 0.3 eV of their top, the valence bands have maxima at a point near k = (0, 0.22, 0) (2 valleys, in one spin–orbit branch), at a point near k = (0, 0.19, 0) (2 valleys, in one spin–orbit branch, 0.02 eV lower), at the zone-boundary point k = (0, 0, 0.5) (one valley, 0.15 eV lower), at the zone-boundary point k = (0, 0.5, 0) (one valley, 0.19 eV lower) and further off at other points. Here k is in the reciprocal axes of the conventional cell. Valleys with a barrier of under 15 meV between them count as one. Where the coupling parts the spins, a valley that is named for a point may lie beside it. Where two bands cross, the interpolation can make the crossing look like a valley.", "The sums count the calculated bands' states within 1.2 eV of the band edges, with BoltzTraP2's limit on the Fermi function's argument (fd._FD_XMAX) set to 60. For the second set, our script finds the mean squared velocity at each energy in bins of 0.005 meV, on up to eight randomly shifted k-meshes.", "BoltzTraP2 interpolated the bands from 666 k-points that symmetry leaves distinct, and misses further points near the edges by about 2 meV. The crystal's lattice planes lie up to 11.6 Å apart, so each k-point near a band edge was put on a line of 16 across the zone, at right angles to those planes. As a check, the sums were repeated with lines of half as many, and with a Fourier series that is smoother from one line to the next, each time with other random shifts. That changes the given tables of Seebeck coefficients and conductivities by 3% or less, with a coefficient's size taken as at least 86 μV/K and at most 500. Any that it changes by over 5%, or doesn't give, is null, as is an axis's coefficient wherever its conductivity is. So is any mass or power factor that rests on one, or itself changes by over 10%, or whose best doping isn't settled.", "The undoped values hang on the gap, and the coefficient above all on the assumption that electrons and holes have the same relaxation time. At 600 K they hold only for a perfect crystal, since a real one's defects can outnumber so few carriers. At 300 K so few carriers cross the gap that they aren't given.", "The highest power factor is sought among the dopings of 10¹⁷ to 10²¹ per cm³ that give the coefficient the carriers' own sign, and leave the Fermi level within 0.5 eV of the gap. At 600 and 900 K it is still rising at one of those limits."]}, "run_times": {"this_property": ["r²SCAN single point, 2 runs (20 atoms): 25 s (20 k-points) and 49 s (84 k-points) on 4 vCPUs (AMD EPYC).", "r²SCAN single point with band energies, 2 runs (20 atoms, 20 k-points): 19 s (bands at 18 k-points) and 28 s (bands at 59 k-points) on 16 vCPUs (AMD EPYC).", "r²SCAN single point with band energies (20 atoms, 20 k-points, bands at 7 k-points): 31 s on 4 vCPUs (AMD EPYC).", "r²SCAN+SOC single point with band energies, 3 runs (20 atoms, 20 k-points): from 65 s (bands at 24 k-points) to 4.2 min (bands at 80 k-points) on 16 vCPUs, summing to 7.8 min.", "r²SCAN+SOC single point with band energies, 4 runs (20 atoms, 20 k-points): from 4.7 min to 9.6 min (both of those: bands at 126 k-points) on 16 vCPUs (Intel Xeon), summing to 24 min.", "BoltzTraP2, band interpolation and Boltzmann transport, 3 runs (20 atoms, 40 bands): from 20 s to 35 s (both of those: 666 irreducible k-points) on 4 vCPUs (AMD EPYC), summing to 76 s.", "BoltzTraP2, band interpolation and search for valleys (20 atoms, 40 bands, 167 irreducible k-points): 2 s on 4 vCPUs (Intel Xeon).", "Together these used 8.9 vCPU-hours."]}}